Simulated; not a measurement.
{"subject": "2H-MoSe₂ with S on 1% of the Se sites (3.2×10²⁰ cm⁻³)", "series": ["Dopants on 1% of the Se sites of 2H-MoSe₂ (3.2×10²⁰ cm⁻³)", "S on Se in 2H-MoSe₂"], "host": {"name": "2H-MoSe₂", "space_group": "P6_3/mmc", "conventional_vectors_ang": {"a": [3.305, 0.0, 0.0], "b": [-1.653, 2.863, 0.0], "c": [0.0, 0.0, 13.093]}, "about": "Its lattice was relaxed beforehand in our DFT code, with r²SCAN+rVV10. It's the bulk layered crystal, and not a monolayer. Where the cell has several layers, only one holds a dopant.", "conduction_edge_at": "0.54 of the way from Γ to K", "valence_edge_at": "Γ"}, "cell": {"about": "One neutral dopant in a periodic cell with the undoped lattice, so the dopants form an ordered array, all of them substitutional, with no pairs, clusters or compensating defects. It doesn't show whether so much can be dissolved, or how much of it would be active in a real sample. In particular, one neutral dopant can't form a negative DX centre by taking another's electron.", "formula": "Mo50Se99S", "nearest_dopants_apart_ang": 13.1, "vectors_ang": [[0.0, 0.0, -13.093], [8.263, -14.313, 0.0], [-16.527, 0.0, 0.0]]}, "structure": {"method": "r²SCAN+rVV10 in VASP 6.6.1 (our patched build), on a k-mesh of 3×3×3, through Γ, with our own optimiser. PBEsol first relaxed 6 starts with no symmetry in a cell of 72 atoms: the dopant on its site, with its neighbours moved out or in, with a bond broken in either of two ways, and shaken. r²SCAN+rVV10 then relaxed the lowest few there, each with the symmetry that it nearly had, and the best once more with no symmetry and a bond stretched. The lowest, and up to three others that might be lower at this concentration, were then relaxed in this cell. A form with less symmetry is taken only if it's lower by about 0.03 eV. In r²SCAN+rVV10, a dopant whose valence differs from the replaced atom's began with a moment, and unless one is given lost it, or was lower without it. A hybrid's own relaxation, which wasn't run, might trap a carrier that this leaves free.", "site": "Se site, beside 3 Mo", "point_group": "3m", "keeps_the_site's_symmetry": true, "dopant's_move_ang": 0.17, "bonds_ang": ["Mo 2.408", "Mo 2.408", "Mo 2.408"], "the_replaced_atom's_bonds_ang": ["Mo 2.530", "Mo 2.530", "Mo 2.530"], "atoms_near_the_dopant_ang": ["S 0.000 0.000 0.000", "Mo 1.628 -0.940 1.505", "Mo -1.628 -0.940 1.505", "Mo 0.000 1.880 1.505", "Se 0.000 0.000 3.201", "Se -3.286 -0.001 -0.164", "Se 3.286 -0.001 -0.164", "Se 1.644 -2.845 -0.164", "Se -1.644 -2.845 -0.164", "Se -1.642 2.846 -0.164", "Se 1.642 2.846 -0.164", "Se 1.650 -0.952 -3.389", "Se -1.650 -0.952 -3.389", "Se 0.000 1.905 -3.389", "Mo 0.000 -3.813 1.495", "Mo -3.302 1.907 1.495", "Mo 3.302 1.907 1.495"]}, "lattice_strain": {"method": "r²SCAN+rVV10 in VASP 6.6.1 (our patched build): the doped cell's stress, less the undoped cell's and corrected for the plane waves' cutoff and the forces left on its atoms, over the host's stiffness. This is the strain that would free the cell, to first order, averaged over the dopant's orientations. It includes the free carriers' own effect. The bands below are at the undoped lattice, and the gap's further change is the undoped host's under this strain, in r²SCAN+rVV10.", "known_error": "Against measured lattices, for 17 dopants in Si, Ge, diamond, GaAs, GaSb and two oxides, the median error in the strain over the dopants' density was 0.25 Å³, or 9%, with every sign right, which passed our check. In those oxides, Nb's in SrTiO₃ was 1% too large, and Sn's in In₂O₃ 37% too small. It has no layered host.", "mean_linear_strain_percent": -0.037, "by_axis_percent": {"across c": -0.043, "along c": -0.026}, "linear_strain_over_the_dopants'_density_ang3": -1.16, "gap's_further_change_eV": -0.001}, "bands": {"method": "Each method is a self-consistent run in VASP 6.6.1 (our patched build) on the structure above, with a Gaussian smearing of 0.08 eV and no spin–orbit coupling. Our own script unfolds its orbitals by projecting them on the host's Bloch states. A doped cell's band edge is where most of the weight of the host's edge state has gone, so the dopant's own states may lie in the gap beyond it. Where the dopant splits degenerate states, an edge or valley is the mean of those that fold onto one k-point of the cell. Changes are from the same cell with no dopant, and an edge's own shift is against the mean potential at the cores of the host's atoms beyond the dopant's neighbours. A share on an atom is that of the weight within all the atoms' spheres. Carriers count as free where over half of their orbital (or 35%, if that gives a whole number of them) lies on the host's few states nearest the edge, or nearly all on its nearest dozen, and the edge itself holds some. Two filled orbitals that share one such state evenly count as one. The plane waves reach 330 eV, with the PAW files Mo_sv, S_GW and Se_GW. The array folds host states near the conduction edge onto each other, and the dopant's self-consistent potential mixes them. The scattering potential is the root-mean-square matrix element between those that first become nearly level, about 0.00 eV from the edge and 0.76 Å⁻¹ apart, times the cell's volume. Where a second band is nearly level at the same wavevector, the mean includes the element with it too, which may be zero by symmetry. In the Born approximation the rate of scattering between them goes as its square. It isn't a mobility, and says nothing of scattering between other states. It's left out where the dopant mixes them strongly with further levels.", "known_error": "For 11 isovalent dopants in tetrahedral hosts and In₂O₃, HSE06's change of gap, with the lattice free, always had the measured sign, and a median error of 0.02 eV, or 18% (15 to 34% in the meta-GGAs). It missed our check on the differences between one host's dopants. In our tests on F in ZnO and Al in Si, a cutoff of 620 eV with finer grids moved the meta-GGAs' change of gap, Fermi level and mass by at most 1%. For Al in 54 atoms of Si, a finer k-mesh moved HSE06's by 3%, 1% and under 1%. The array's shape matters. For 147 dopants in two shapes of cell, scaled to one concentration, r²SCAN's change of gap differed by a median of 0.012 eV (28% of it), and for one in ten by over 0.04 eV, or more than its own size.", "r²SCAN, a meta-GGA": {"k_mesh": "3×3×3, through Γ", "spin": "It was run without spin.", "outcome": "It gives no free carriers.", "undoped_gap_eV": 0.998, "gap_change_eV": 0.001, "conduction_edge": {"shift_eV": 0.005, "weight_kept_percent": 100, "on_the_dopant_percent": 0.2}, "valence_edge": {"shift_eV": 0.004, "weight_kept_percent": 100, "on_the_dopant_percent": 0.3}, "gap_between_the_cell's_filled_and_empty_bands_at_the_k_points_run_eV": 0.998, "next_valleys": [{"band": "conduction", "at": "0.25 of the way from K to H", "from_the_edge_when_undoped_eV": 0.179, "change_eV": -0.01}, {"band": "valence", "at": "K", "from_the_edge_when_undoped_eV": 0.323, "change_eV": 0.007}], "conduction_band_at_the_level_that_one_electron_for_each_dopant_would_reach": {"slope_over_the_undoped_band's": 0.99, "with_only_the_seven_nearest_put_down_to_the_array": 0.99, "with_the_array's_own_slowing": 0.99, "weight_kept_percent": 100, "on_the_dopant_percent": 0.2, "on_the_replaced_atom_when_undoped_percent": 0.2}, "scattering_potential_for_electrons_eV_ang3": 2.0}, "TASK, a meta-GGA made for band gaps": {"k_mesh": "3×3×3, through Γ", "spin": "It was run without spin.", "outcome": "It gives no free carriers.", "undoped_gap_eV": 1.223, "gap_change_eV": 0.001, "conduction_edge": {"shift_eV": 0.005, "weight_kept_percent": 100, "on_the_dopant_percent": 0.2}, "valence_edge": {"shift_eV": 0.004, "weight_kept_percent": 100, "on_the_dopant_percent": 0.3}, "gap_between_the_cell's_filled_and_empty_bands_at_the_k_points_run_eV": 1.224, "next_valleys": [{"band": "conduction", "at": "0.25 of the way from K to H", "from_the_edge_when_undoped_eV": 0.032, "change_eV": -0.011}, {"band": "valence", "at": "K", "from_the_edge_when_undoped_eV": 0.33, "change_eV": 0.007}], "conduction_band_at_the_level_that_one_electron_for_each_dopant_would_reach": {"slope_over_the_undoped_band's": 0.99, "with_only_the_seven_nearest_put_down_to_the_array": 0.99, "with_the_array's_own_slowing": 0.98, "weight_kept_percent": 99, "on_the_dopant_percent": 0.2, "on_the_replaced_atom_when_undoped_percent": 0.2}, "scattering_potential_for_electrons_eV_ang3": 3.0}, "LAK, a meta-GGA made for gaps and bonding": {"k_mesh": "3×3×3, through Γ", "spin": "It was run without spin.", "outcome": "It gives no free carriers.", "undoped_gap_eV": 1.063, "gap_change_eV": 0.0, "conduction_edge": {"shift_eV": 0.004, "weight_kept_percent": 100, "on_the_dopant_percent": 0.2}, "valence_edge": {"shift_eV": 0.004, "weight_kept_percent": 100, "on_the_dopant_percent": 0.3}, "gap_between_the_cell's_filled_and_empty_bands_at_the_k_points_run_eV": 1.063, "next_valleys": [{"band": "conduction", "at": "0.25 of the way from K to H", "from_the_edge_when_undoped_eV": 0.172, "change_eV": -0.01}, {"band": "valence", "at": "K", "from_the_edge_when_undoped_eV": 0.315, "change_eV": 0.007}], "conduction_band_at_the_level_that_one_electron_for_each_dopant_would_reach": {"slope_over_the_undoped_band's": 0.99, "with_only_the_seven_nearest_put_down_to_the_array": 0.99, "with_the_array's_own_slowing": 0.99, "weight_kept_percent": 100, "on_the_dopant_percent": 0.2, "on_the_replaced_atom_when_undoped_percent": 0.2}, "scattering_potential_for_electrons_eV_ang3": 2.0}, "no_result": {"HSE06": "It wasn't run in this cell."}, "agreement": "The methods agree on the number of free carriers. At the undoped lattice the gap changes by no more than 0.01 eV in r²SCAN, TASK and LAK."}, "run_times": ["PBEsol relaxation of a doped cell in VASP, 6 runs (72 atoms): 848 to 1,709 s each on 8 vCPUs (AMD EPYC).", "r²SCAN+rVV10 relaxation of a doped cell in VASP, 3 runs (72 to 150 atoms): 923 to 2,877 s each on 32 vCPUs (AMD EPYC).", "r²SCAN bands of the doped cell in VASP (150 atoms): 3,099 s on 32 vCPUs (Intel Xeon).", "r²SCAN bands of the undoped cell in VASP (150 atoms): 2,317 s on 32 vCPUs (AMD EPYC).", "TASK bands of the doped cell in VASP (150 atoms): 2,941 s on 32 vCPUs (AMD EPYC).", "TASK bands of the undoped cell in VASP (150 atoms): 1,945 s on 32 vCPUs (AMD EPYC).", "LAK bands of the doped cell in VASP (150 atoms): 2,903 s on 32 vCPUs (Intel Xeon).", "LAK bands of the undoped cell in VASP (150 atoms): 2,539 s on 32 vCPUs (AMD EPYC).", "r²SCAN+rVV10 stress of the doped cell in VASP (150 atoms): 5,479 s on 32 vCPUs (AMD EPYC).", "r²SCAN+rVV10 stress of the undoped cell in VASP (150 atoms): 3,152 s on 32 vCPUs (AMD EPYC)."]}